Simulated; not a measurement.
{"formula": "Hf2ZrIrAg2Al3", "space_group": "Amm2", "property": "orbital make-up of the electronic states", "method": {"name": "r²SCAN, with Löwdin's projections of the states", "program": "our DFT code", "known_error": "In our tests on 61 crystals, our DFT code and VASP agreed within 0.05 eV on a centre and 1 point on a share nine times in ten, but another choice of orbitals often changes a share by 10 to 60% of itself, and typically moves a centre by 0.1 eV, or by 0.3 for an early metal's d and 0.7 for a metal's p."}, "notes": ["Our DFT code projects the states on free atoms' orbitals, made orthogonal by Löwdin's method, and our own script averages over energy, so counts and shares are approximate.", "A shell's centre is the mean energy of the middle 80% of its filled states, over all its element's atoms, and its marks are the means around their 10% and 90% points. Its count includes its share of the bonds, so a formally empty shell has one too.", "Energies are from the Fermi level, and states are counted down to −12 eV, or −17 for Hf 5d, Zr 4d and Al 3p. A shell may have gaps between its marks, so its centre is a mean and needn't be a level. Weight in a distant band can pull a mark far out, and the centre too.", "Densities of states are of both spins, and are converged to about 5%, except beside narrow peaks and in dips. Those at the Fermi level are averaged over about 0.1 eV, so beside a steep edge they take in its tail.", "The rest of the states lies in shells that aren't named, such as most elements' outer s, or in no orbital, as between the atoms. Most metals' empty p shells aren't projected on, so their neighbours' counts and shares take in part of that weight.", "These states are calculated without spin–orbit coupling, which would split Hf 5d and Ir 5d."], "values": {"filled_shells": {"Hf 5d": {"electrons_per_atom": 3.0, "centre_eV": -2.12, "lower_mark_eV": -5.9, "upper_mark_eV": -0.2}, "Zr 4d": {"electrons_per_atom": 3.1, "centre_eV": -1.88, "lower_mark_eV": -5.5, "upper_mark_eV": -0.2}, "Ir 5d": {"electrons_per_atom": 8.0, "centre_eV": -3.35, "lower_mark_eV": -4.9, "upper_mark_eV": -1.5}, "Ag 4d": {"electrons_per_atom": 9.6, "centre_eV": -5.79, "lower_mark_eV": -6.4, "upper_mark_eV": -4.8}, "Al 3p": {"electrons_per_atom": 2.5, "centre_eV": -3.19, "lower_mark_eV": -6.8, "upper_mark_eV": -0.5}}, "states_at_the_fermi_level_per_eV_per_atom": 0.59, "mean_states_per_eV_per_atom_in_ranges_from_the_fermi_level": {"−1.5 to 0 eV": 0.69, "−0.3 to 0 eV": 0.76, "0 to 0.3 eV": 0.44, "0 to 1.5 eV": 0.48}, "shares_at_the_fermi_level_percent": {"Hf 5d": 40, "Al 3p": 21, "Zr 4d": 20, "Ir 5d": 7, "Ag 4d": 4, "the rest": 8}, "states_at_the_fermi_level_per_eV_per_atom_of_its_element": {"Hf 5d": 1.05, "Zr 4d": 1.04, "Ir 5d": 0.37, "Ag 4d": 0.11, "Al 3p": 0.38}}, "structure": {"cell": {"a": 4.186, "b": 11.633, "c": 6.656}, "sites": [["Hf", "4d", 0, 0.2027, 0], ["Zr", "2a", 0, 0, 0.3892], ["Ir", "2a", 0, 0, 0.8026], ["Ag", "4e", 0.5, 0.1689, 0.2968], ["Al", "2b", 0.5, 0, 0.0371], ["Al", "4e", 0.5, 0.1182, 0.678]], "relaxed_in": "r²SCAN", "starting_structure": "a calculated one from the Open Quantum Materials Database"}, "ground_state": {"method": "r²SCAN", "program": "our DFT code", "energy_above_hull_meV_per_atom": 71, "magnetic_order": "none"}, "notes_on_the_results": {"notes": ["Within 1.5 eV of the Fermi level the density of states, per eV and atom and averaged over about 0.1 eV, is highest (0.87) at −1.05 eV. It stays above half of that from −1.33 to +0.13 eV. Within 1.5 eV of the Fermi level it is lowest (0.19) at +0.75 eV."]}, "run_times": {"this_property": ["Our DFT code, r²SCAN single point with density of states (9 atoms, 324 k-points, 2,304-point k-mesh for the density of states): 43 s on 16 vCPUs (AMD EPYC)."]}}